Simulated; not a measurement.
{"formula": "Y5RuAu4", "space_group": "P4/mmm", "property": "electric field gradients and quadrupole couplings", "method": {"name": "r²SCAN", "program": "dft", "known_error": "In our tests on 74 crystals, 83 quadrupole couplings of various elements lay typically 10% from the measured ones, and within 25% four times in five, though small ones can be far off."}, "notes": ["Spin–orbit coupling is left out, which can move the gradients at and beside Au. In our tests it moved some heavy elements' by next to nothing, and Bi's in Bi₂Se₃ by over half."], "caution": "Some of these results are doubtful; see the notes after them.", "structure": {"cell": {"a": 3.523, "c": 17.98}, "sites": [["Y", "1a", 0, 0, 0], ["Y", "2g", 0, 0, 0.2041], ["Y", "2g", 0, 0, 0.4088], ["Ru", "1d", 0.5, 0.5, 0.5], ["Au", "2h", 0.5, 0.5, 0.1008], ["Au", "2h", 0.5, 0.5, 0.3055]], "relaxed_in": "r²SCAN", "starting_structure": "a calculated one from the Alexandria database"}, "values": {"sites": null}, "ground_state": {"method": "r²SCAN", "program": "dft", "energy_above_hull_meV_per_atom": 33, "magnetic_order": "none"}, "notes_on_the_results": {"notes": ["The gradients are for atoms at rest. Vzz is the tensor's principal value of largest size, in 10²¹ V/m², and η its asymmetry. C_Q is the size of eQVzz/h, for ¹⁹⁷Au, which has spin 3/2 and Q = +547 mb (Stone, IAEA, INDC(NDS)-0833, 2021). A site's number counts its element's sites in the structure's order. None is given as a value, since a gradient at Au didn't settle.", "The gradient at Au1 didn't settle, since its Vzz of about −1.34 changes by 0.56 on a coarser mesh of k-points.", "At Au2, Vzz = −5.30 along c and η = 0, so ¹⁹⁷Au has C_Q = 70.1 MHz and its NQR line at 35.0 MHz.", "By Löwdin's projections, Au2's d orbitals hold 9.60 electrons, and dxy + dx²−y² − (dxz + dyz)/2 − dz² is +0.01, with z along the axis of Vzz. These counts move charge from anions to cations, so they compare only between sites with like neighbours, and to about 0.03 electron. A positive imbalance makes Vzz more positive, but uneven p orbitals, which aren't counted, often outweigh it.", "Vzz at other sites: Y1 −0.15, Y2 −1.09, Y3 +1.25, Ru +2.49. Vzz at Y1 is unsure, since it changes much with the k-points.", "At another element's site that isn't called unsure, a coarser mesh of k-points may change the gradient by up to a quarter, or by 0.04 × 10²¹ V/m² where it is small."]}, "run_times": {"this_property": ["r²SCAN single point with electric field gradients, 2 runs (10 atoms, 800 eV cutoff): 25 s (900 k-points) and 39 s (1,734 k-points) on 16 vCPUs (AMD EPYC).", "r²SCAN single point (10 atoms, 392 k-points): 19 s on 4 vCPUs (AMD EPYC).", "Together these used 18 vCPU-minutes."]}}